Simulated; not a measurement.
{"formula": "YNiC2", "space_group": "Amm2", "property": "sound speeds, the Debye temperature, and rough estimates of the thermal conductivity", "method": {"name": "Christoffel's equation for sound, starting from the crystal as relaxed in r²SCAN+rVV10", "program": "dft", "run_in": "r²SCAN+rVV10", "by_quantity": ["Debye temperature, longitudinal speed of sound, transverse speed of sound: r²SCAN+rVV10, from the elastic constants"], "in_general": "The elastic constants, from strained cells in the ground state's own method, give the speeds and the Debye temperature. Cahill's model gives the conductivity of a glass, and Slack's formula a rough one for the crystal, with no scattering calculated and the anharmonicity guessed from Poisson's ratio. In our test on 51 measured crystals, with r²SCAN's elastic constants, Slack's was typically off by a factor of 2.6, either way. The ground state's own program gives the stresses. Our own scripts fit the elastic constants to them, and apply the published formulas."}, "values": {"longitudinal_sound_speed_of_a_polycrystal_in_km/s": 7.27, "shear_sound_speed_of_a_polycrystal_in_km/s": 4.25, "Debye_mean_of_the_sound_speeds_in_km/s": 4.67, "highest_sound_speed_in_any_direction_in_km/s": 8.42, "lowest_sound_speed_in_any_direction_in_km/s": 3.87, "acoustic_impedance_of_a_polycrystal_in_MRayl": 43.1, "Debye_temperature_from_the_elastic_constants_in_K": 607, "least_lattice_thermal_conductivity_at_300_K_by_Cahill's_model_in_W/(m_K)": 1.32, "lattice_thermal_conductivity_at_300_K_by_Slack's_formula_in_W/(m_K)": null}, "structure": {"cell": {"a": 3.594, "b": 4.477, "c": 5.969}, "sites": [["Y", "2a", 0, 0, 0], ["Ni", "2b", 0.5, 0, 0.3903], ["C", "4e", 0.5, 0.1527, 0.6999]], "relaxed_in": "r²SCAN+rVV10", "starting_structure": "a calculated one from the Materials Project"}, "notes_on_the_results": {"notes": ["Sound, from the elastic constants by the DFT code's r²SCAN+rVV10: in a polycrystal 7.27 km/s lengthwise and 4.25 in shear, from a bulk modulus of 171 GPa, a shear modulus of 107 GPa and a density of 5.93 g/cm³. Its acoustic impedance is 43.1 MRayl.", "The three waves' speeds in km/s are 6.18, 4.04 and 3.87 along a; 8.30, 4.91 and 3.87 along b; 7.64, 4.91 and 4.04 along c. Over all directions they range from 3.87 to 8.42.", "Debye temperature: 607 K, from a mean speed of 4.67 km/s, which is over the single crystal's directions and weights the slowest waves most.", "Cahill's model gives 1.32 W/(m K) at 300 K for the conductivity that its lattice would have as a glass, which is roughly the least that it could have.", "In r²SCAN+rVV10 it is a metal, whose electrons carry and scatter heat, so Slack's estimate is left out."]}, "run_times": {"this_calculation": ["r²SCAN+rVV10 relaxation in a fixed cell for the elastic constants, 6 runs (4 atoms, 8,400 k-points): from 1.8 min (5 steps) to 3.0 min (6 steps) on 16 vCPUs (AMD EPYC), summing to 14 min."]}}